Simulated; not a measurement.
{"formula": "C18H12Cl2N2O", "space_group": "P-1", "property": "effective masses", "method": {"name": "r²SCAN+rVV10 without spin–orbit coupling or phonons, as the bare bands' conductivity masses, averaged over each edge's carriers at 300 K", "program": "The DFT code and BoltzTraP2 26.3.1"}, "notes": ["A carrier's mass is the harmonic mean over directions.", "The distance to the next band is the least at one k-point, among the states within 0.1 eV of the edge.", "A density-of-states mass gives the effective density of states at 300 K, and can lie under the conductivity mass where a band isn't parabolic.", "Values are capped at 50 mₑ. A heavier mass is only rough, and the interpolation's noise can make it far too light.", "Coordinates of k are in the reciprocal axes of the conventional cell.", "The remaining notes are on the crystal's structure and ground state.", "In a crystal of molecules, the gap in r²SCAN+rVV10 was typically 35 to 45% narrower than by G₀W₀ in our tests."], "values": {"electron_mass_mₑ": 4.2, "electron_masses_by_direction_mₑ": {"at 8° from [111]": 1.7, "at 24° from [1−11]": 12, "at 18° from [11−1]": 23}, "electron_density_of_states_mass_mₑ": 5.2, "effective_density_of_conduction_states_at_300_K_per_cm3": 3e+20, "conduction_bottom_at": "zone-boundary point k = (0, 0.5, 0)", "distance_to_the_next_conduction_band_eV": 0.18, "hole_mass_mₑ": 12, "hole_masses_by_direction_mₑ": {"at 4° from c": 4.8, "at 4° from the normal to the bc plane": 30, "along b": "over 50"}, "hole_density_of_states_mass_mₑ": 8.6, "effective_density_of_valence_states_at_300_K_per_cm3": 6.4e+20, "valence_top_at": "zone-boundary point k = (0.5, 0, −0.5)", "distance_to_the_next_valence_band_eV": 0.07}, "structure": {"cell": {"a": 9.419, "b": 9.33, "c": 9.449, "alpha": 89.45, "beta": 117.24, "gamma": 90.62}, "sites": [["C", "2i", 0.0349, 0.1982, 0.1761], ["C", "2i", 0.0456, 0.7879, 0.542], ["C", "2i", 0.0844, 0.1582, 0.0649], ["C", "2i", 0.0911, 0.2542, 0.4535], ["C", "2i", 0.1435, 0.2045, 0.3381], ["C", "2i", 0.1417, 0.9068, 0.6322], ["C", "2i", 0.2052, 0.492, 0.988], ["C", "2i", 0.2089, 0.5542, 0.1222], ["C", "2i", 0.2442, 0.1255, 0.1163], ["C", "2i", 0.2744, 0.4933, 0.7647], ["C", "2i", 0.3026, 0.1666, 0.3867], ["C", "2i", 0.2998, 0.4457, 0.5489], ["C", "2i", 0.2888, 0.5534, 0.9124], ["C", "2i", 0.2988, 0.6785, 0.1826], ["C", "2i", 0.3542, 0.1276, 0.2768], ["C", "2i", 0.3564, 0.5352, 0.6765], ["C", "2i", 0.3824, 0.6755, 0.9788], ["C", "2i", 0.3888, 0.738, 0.1142], ["H", "2i", 0.0011, 0.1552, 0.9393], ["H", "2i", 0.0881, 0.7713, 0.8633], ["H", "2i", 0.0808, 0.7338, 0.4625], ["H", "2i", 0.0909, 0.9734, 0.6936], ["H", "2i", 0.1346, 0.3962, 0.9385], ["H", "2i", 0.1402, 0.5084, 0.1776], ["H", "2i", 0.3259, 0.4388, 0.4496], ["H", "2i", 0.3865, 0.1662, 0.5121], ["H", "2i", 0.444, 0.6194, 0.7024], ["H", "2i", 0.4779, 0.0995, 0.3148], ["H", "2i", 0.4494, 0.7246, 0.9234], ["H", "2i", 0.461, 0.8332, 0.1644], ["O", "2i", 0.2721, 0.939, 0.6404], ["N", "2i", 0.1727, 0.3861, 0.6939], ["N", "2i", 0.1897, 0.3561, 0.5626], ["Cl", "2i", 0.3066, 0.0835, 0.9756], ["Cl", "2i", 0.2947, 0.7626, 0.344]], "relaxed_in": "r²SCAN+rVV10", "starting_structure": "a measured one from the Crystallography Open Database"}, "ground_state": {"method": "r²SCAN+rVV10", "program": "dft", "energy_above_hull_meV_per_atom": 331, "magnetic_order": "none"}, "notes_on_the_results": {"notes": ["Holes, whose edge lies at the zone-boundary point k = (0.5, 0, −0.5): 4.81 mₑ at 4° from c, 30.1 at 4° from the normal to the bc plane and 54 along b, with a harmonic mean of 11.6. Their density-of-states mass, with all bands and valleys, is 8.62 mₑ. At the edge's own wavevector, the next band lies 0.18 eV lower. Among the states within 0.1 eV of the edge, that vertical distance falls to about 0.07 eV.", "The remaining notes are on the crystal's structure and ground state.", "Its volume ends 8% smaller than in the measured structure from which it began. The calculation leaves out thermal and zero-point expansion."], "on_the_method": {"known_error": "We have no test on crystals of molecules or on bands as narrow as its electrons' and holes', whose masses depend strongly on the functional, and whose real carriers often hop as small polarons."}}, "run_times": {"this_property": ["r²SCAN+rVV10 single point with band energies, 5 runs (70 atoms, 3×3×3 k-mesh): from 34 s (bands at 46 k-points) to 2.1 min (bands at 320 k-points) on 16 vCPUs (Intel Xeon), summing to 7.7 min.", "BoltzTraP2, band interpolation and Boltzmann transport (70 atoms, 6 bands, 536 irreducible k-points): 5 s on 4 vCPUs (AMD EPYC).", "Together these used 2.1 vCPU-hours."]}}